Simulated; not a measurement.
{"formula": "GeS", "space_group": "P3m1", "property": "spontaneous polarisation and its reversal", "method": {"name": "r²SCAN+rVV10, with a search for a non-polar structure from which the Berry phase could be followed, at 0 K", "program": "The DFT code, with our own scripts for that search", "known_error": "In our tests on eight crystals a second program repeated the reference's energy within about 4 meV per atom, but those references all had sound paths to their crystals, and lay less than 200 meV per atom above them."}, "notes": ["The reference was relaxed with its symmetry held, and is given with its own axes, origin and order of sites.", "The search went on to far references, which take a large shear, or a shift of over 1.2 Å for some atom or 0.56 Å as a root mean square.", "References were sought only in the crystal's primitive cell. An antipolar order that needs a larger cell wasn't tried, and could lie far lower, even below the crystal."], "caution": "Some of these results are doubtful; see the notes after them.", "values": {"spontaneous_polarisation_μC_per_cm2": null, "switching_barrier_upper_bound_meV_per_atom": null, "polar_well_depth_upper_bound_meV_per_atom": null, "ideal_switching_field_upper_bound_MV_per_cm": null, "reference_energy_above_the_crystal_meV_per_atom": 242, "reference_structure": {"space_group": "P-6m2", "cell": {"a": 3.575, "c": 3.516}, "sites": [["Ge", "1a", 0, 0, 0], ["S", "1d", "1/3", "2/3", 0.5]]}}, "structure": {"cell": {"a": 3.469, "c": 4.555}, "sites": [["Ge", "1a", 0, 0, 0], ["S", "1b", "1/3", "2/3", 0.2957]], "relaxed_in": "r²SCAN+rVV10", "starting_structure": "a calculated one from the Alexandria database"}, "ground_state": {"method": "r²SCAN+rVV10", "program": "dft", "energy_above_hull_meV_per_atom": 86, "magnetic_order": "none"}, "notes_on_the_results": {"notes": ["No polarisation or barrier is given. The reference is a non-polar structure halfway to the reversed crystal, but it has no gap, or one under 0.15 eV, in r²SCAN+rVV10 (whose gaps are usually too narrow). Each atom is taken straight to a nearby place of its kind in the reversed copy, so routes on which a group turns far, and most on which layers slide, aren't tried.", "With no path to it, a reference this high says little of how firmly the crystal is polar, and no depth is given for the polar well.", "A far one, in space group Cmmm, lies 392 meV per atom above the crystal. It gives no polarisation, since it has no gap, or one under 0.15 eV, in r²SCAN+rVV10 (whose gaps are usually too narrow).", "The remaining notes are on the crystal's structure and ground state.", "Another structure of this formula, a measured one (COD 2107064) in space group Pnma, lies 66 meV per atom below the crystal.", "At its size, the gap in r²SCAN+rVV10 is typically 20 to 40% too narrow, by our tests, and can be under half the real one."]}, "run_times": {"this_property": ["r²SCAN+rVV10 relaxation, 4 runs (2 atoms): from 5 s (567 k-points, 11 steps) to 9 s (2,160 k-points, 7 steps) on 4 vCPUs (AMD EPYC), summing to 30 s.", "r²SCAN+rVV10 relaxation, 2 runs (2 atoms): 10 s (19×19×19 k-mesh, 5 steps) and 15 s (5,488 k-points, 6 steps) on 16 vCPUs (Intel Xeon).", "Together these used 8.7 vCPU-minutes."]}}